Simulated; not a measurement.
{"material": "amorphous Sc₀.₆Si₀.₄O₁.₀₃N₀.₄₄ on GaN", "family": "amorphous insulators on GaN and silicon carbide", "design": {"channel": "GaN", "host": "Sc", "guest": "Si", "share": 0.4, "nitrogen": 0.3}, "what": "one periodic stack of amorphous Sc₀.₆Si₀.₄O₁.₀₃N₀.₄₄ and GaN(0001), with two interfaces", "formula": "Ga120Sc30H18N144O58Si20", "method": "Quenched from the melt with the learned potential PET-MAD, and partly relaxed in r²SCAN with the channel's inner planes held. The barriers use this stack's line-up, HSE06 edges for the channel, and dielectric-dependent PBE0 edges for the vibrating glass. The channel is two mirrored halves, whose backs are capped with hydrogen and face each other across a gap.", "check_against_measurements": {"summary": "Barriers for holes were compared with 18 photoemission values from three groups, mostly of simple oxides on GaN. A change of insulator within one group's values was 0.63 eV off, against 1.03 eV for predicting no change, but among the metal oxides alone it was hardly better than predicting no change. Barriers for electrons failed the same check (1.6 eV off, no better than no change), and oxynitrides, the interface's own dipole and the other properties are unchecked.", "properties": {"barrier for holes": {"bar": "missed, with an error in a change of 0.63 eV, where 0.5 was allowed and predicting no change gives 1.03", "least_change_taken_as_resolved": "0.65 eV"}}, "failed": {"barrier for electrons": "an error in a change of 1.63 eV, against a bar of 0.50 and 1.60 for predicting no change"}}, "known_limit": "Against 12 measured cases on GaN and SiC, ten of this method's conduction edges were within about 0.8 eV, as often high as low. MgO's was about 3 eV too low, and that of an oxide of Al and Ti 1.5 eV too high. So a change in the barrier for electrons between insulators was no better than predicting none.", "caveats": ["By our own rule, a cell is partly crystallised if its cations' strongest Bragg peak is over half a perfect crystal's. Glassy ones have 0.15 to 0.4 of it, and some lie between.", "The hybrid's gaps of these glasses can miss those of real films by about 2 eV either way. Silica's is 9.9 eV against a measured 8.9 (Afanas'ev and Stesmans, 2000), and MgO's barriers on GaN are 2.3 eV for holes and 0.1 for electrons, against a measured 1.2 and 2.8 (Supardan and colleagues, 2019)."], "quench_ps": 13.8, "partly_crystallised": false, "strongest_bragg_peak_of_the_cations": 0.207, "barriers_ev": {"electrons": 2.593, "holes": -0.46}, "r2scan_gap_at_one_k_point_ev": 0.893, "largest_force_left_ev_angstrom": 0.077, "structure_from_learned_potential": {"lattice_angstrom": [[9.567, 5.524, 0.0], [-9.567, 5.524, 0.0], [0.0, 0.0, 46.825]], "sites_fractional": [["Ga", 0.9976, 0.4972, 0.5972], ["Ga", 0.1765, 0.8458, 0.5981], ["Ga", 0.9958, 0.0014, 0.5983], ["Ga", 0.1649, 0.3451, 0.6019], ["Ga", 0.3362, 0.6669, 0.5938], ["Ga", 0.3342, 0.1717, 0.5921], ["Ga", 0.5054, 0.5125, 0.6019], ["Ga", 0.6668, 0.8348, 0.6028], ["Ga", 0.5069, 0.0098, 0.5992], ["Ga", 0.6696, 0.3386, 0.5965], ["Ga", 0.8388, 0.6719, 0.5978], ["Ga", 0.8387, 0.1678, 0.6026], ["N", 0.1686, 0.6714, 0.5874], ["N", 0.3393, 0.0073, 0.5835], ["N", 0.1657, 0.1734, 0.5877], ["N", 0.3373, 0.5023, 0.5843], ["N", 0.5011, 0.8378, 0.5866], ["N", 0.5006, 0.3405, 0.5859], ["N", 0.6717, 0.6722, 0.5862], ["N", 0.8302, 0.9995, 0.5851], ["N", 0.6741, 0.1725, 0.5861], ["N", 0.8373, 0.5054, 0.5836], ["N", 0.0074, 0.8394, 0.5854], ["N", 0.9992, 0.3337, 0.585], ["Ga", 0.1659, 0.6668, 0.5432], ["Ga", 0.3345, 0.9998, 0.5422], ["Ga", 0.1643, 0.1677, 0.5436], ["Ga", 0.3338, 0.4986, 0.5431], ["Ga", 0.5024, 0.8351, 0.5437], ["Ga", 0.5017, 0.3364, 0.5431], ["Ga", 0.6669, 0.6679, 0.5444], ["Ga", 0.8318, 0.9999, 0.5441], ["Ga", 0.6692, 0.1675, 0.5441], ["Ga", 0.8341, 0.5011, 0.5426], ["Ga", 0.0003, 0.834, 0.5434], ["Ga", 0.9991, 0.3318, 0.5438], ["N", 0.0, 0.5, 0.5301], ["N", 0.1667, 0.8333, 0.5301], ["N", 0.0, 0.0, 0.5301], ["N", 0.1667, 0.3333, 0.5301], ["N", 0.3333, 0.6667, 0.5301], ["N", 0.3333, 0.1667, 0.5301], ["N", 0.5, 0.5, 0.5301], ["N", 0.6667, 0.8333, 0.5301], ["N", 0.5, 0.0, 0.5301], ["N", 0.6667, 0.3333, 0.5301], ["N", 0.8333, 0.6667, 0.5301], ["N", 0.8333, 0.1667, 0.5301], ["Ga", 0.0, 0.5, 0.4883], ["Ga", 0.1667, 0.8333, 0.4883], ["Ga", 0.0, 0.0, 0.4883], ["Ga", 0.1667, 0.3333, 0.4883], ["Ga", 0.3333, 0.6667, 0.4883], ["Ga", 0.3333, 0.1667, 0.4883], ["Ga", 0.5, 0.5, 0.4883], ["Ga", 0.6667, 0.8333, 0.4883], ["Ga", 0.5, 0.0, 0.4883], ["Ga", 0.6667, 0.3333, 0.4883], ["Ga", 0.8333, 0.6667, 0.4883], ["Ga", 0.8333, 0.1667, 0.4883], ["N", 0.1667, 0.6667, 0.4746], ["N", 0.3333, 1.0, 0.4746], ["N", 0.1667, 0.1667, 0.4746], ["N", 0.3333, 0.5, 0.4746], ["N", 0.5, 0.8333, 0.4746], ["N", 0.5, 0.3333, 0.4746], ["N", 0.6667, 0.6667, 0.4746], ["N", 0.8333, 1.0, 0.4746], ["N", 0.6667, 0.1667, 0.4746], ["N", 0.8333, 0.5, 0.4746], ["N", 0.0, 0.8333, 0.4746], ["N", 1.0, 0.3333, 0.4746], ["Ga", 0.1667, 0.6667, 0.4328], ["Ga", 0.3333, 1.0, 0.4328], ["Ga", 0.1667, 0.1667, 0.4328], ["Ga", 0.3333, 0.5, 0.4328], ["Ga", 0.5, 0.8333, 0.4328], ["Ga", 0.5, 0.3333, 0.4328], ["Ga", 0.6667, 0.6667, 0.4328], ["Ga", 0.8333, 1.0, 0.4328], ["Ga", 0.6667, 0.1667, 0.4328], ["Ga", 0.8333, 0.5, 0.4328], ["Ga", 0.0, 0.8333, 0.4328], ["Ga", 1.0, 0.3333, 0.4328], ["N", 0.0, 0.5, 0.4191], ["N", 0.1667, 0.8333, 0.4191], ["N", 0.0, 0.0, 0.4191], ["N", 0.1667, 0.3333, 0.4191], ["N", 0.3333, 0.6667, 0.4191], ["N", 0.3333, 0.1667, 0.4191], ["N", 0.5, 0.5, 0.4191], ["N", 0.6667, 0.8333, 0.4191], ["N", 0.5, 0.0, 0.4191], ["N", 0.6667, 0.3333, 0.4191], ["N", 0.8333, 0.6667, 0.4191], ["N", 0.8333, 0.1667, 0.4191], ["Ga", 0.0, 0.5, 0.3773], ["Ga", 0.1667, 0.8333, 0.3773], ["Ga", 0.0, 0.0, 0.3773], ["Ga", 0.1667, 0.3333, 0.3773], ["Ga", 0.3333, 0.6667, 0.3773], ["Ga", 0.3333, 0.1667, 0.3773], ["Ga", 0.5, 0.5, 0.3773], ["Ga", 0.6667, 0.8333, 0.3773], ["Ga", 0.5, 0.0, 0.3773], ["Ga", 0.6667, 0.3333, 0.3773], ["Ga", 0.8333, 0.6667, 0.3773], ["Ga", 0.8333, 0.1667, 0.3773], ["N", 0.1667, 0.6667, 0.3637], ["N", 0.3333, 1.0, 0.3637], ["N", 0.1667, 0.1667, 0.3637], ["N", 0.3333, 0.5, 0.3637], ["N", 0.5, 0.8333, 0.3637], ["N", 0.5, 0.3333, 0.3637], ["N", 0.6667, 0.6667, 0.3637], ["N", 0.8333, 1.0, 0.3637], ["N", 0.6667, 0.1667, 0.3637], ["N", 0.8333, 0.5, 0.3637], ["N", 0.0, 0.8333, 0.3637], ["N", 1.0, 0.3333, 0.3637], ["H", 0.3333, 1.0, 0.3419], ["H", 0.1667, 0.1667, 0.3419], ["H", 0.3333, 0.5, 0.3419], ["H", 0.5, 0.8333, 0.3419], ["H", 0.6667, 0.6667, 0.3419], ["H", 0.6667, 0.1667, 0.3419], ["H", 0.8333, 0.5, 0.3419], ["H", 0.0, 0.8333, 0.3419], ["H", 1.0, 0.3333, 0.3419], ["Ga", 0.9901, 0.4953, 0.0014], ["Ga", 0.1518, 0.8247, 0.996], ["Ga", 0.9935, 0.995, 0.9992], ["Ga", 0.1596, 0.3276, 0.0073], ["Ga", 0.3249, 0.6574, 0.0003], ["Ga", 0.3309, 0.1626, 0.0006], ["Ga", 0.4984, 0.4975, 0.0001], ["Ga", 0.6601, 0.834, 0.001], ["Ga", 0.4914, 0.9962, 0.0016], ["Ga", 0.6593, 0.3269, 0.9992], ["Ga", 0.8243, 0.6635, 0.002], ["Ga", 0.8258, 0.1631, 0.9988], ["N", 0.1602, 0.6614, 0.0123], ["N", 0.3194, 0.9892, 0.0134], ["N", 0.1623, 0.1616, 0.0131], ["N", 0.3288, 0.494, 0.0139], ["N", 0.489, 0.8268, 0.0136], ["N", 0.4966, 0.3323, 0.0139], ["N", 0.6595, 0.6665, 0.0141], ["N", 0.8302, 0.9998, 0.0137], ["N", 0.6601, 0.1609, 0.0146], ["N", 0.8245, 0.4947, 0.0144], ["N", 0.9924, 0.8306, 0.014], ["N", 0.9946, 0.3314, 0.0141], ["Ga", 0.166, 0.6672, 0.0548], ["Ga", 0.3308, 0.9975, 0.0551], ["Ga", 0.1662, 0.1639, 0.0561], ["Ga", 0.3348, 0.501, 0.0564], ["Ga", 0.499, 0.8331, 0.0556], ["Ga", 0.5005, 0.3334, 0.0554], ["Ga", 0.6663, 0.6671, 0.0558], ["Ga", 0.8333, 0.0004, 0.0552], ["Ga", 0.6661, 0.1662, 0.0556], ["Ga", 0.8315, 0.4989, 0.0559], ["Ga", 1.0, 0.8333, 0.0553], ["Ga", 0.9974, 0.333, 0.0565], ["N", 0.0, 0.5, 0.0691], ["N", 0.1667, 0.8333, 0.0691], ["N", 0.0, 0.0, 0.0691], ["N", 0.1667, 0.3333, 0.0691], ["N", 0.3333, 0.6667, 0.0691], ["N", 0.3333, 0.1667, 0.0691], ["N", 0.5, 0.5, 0.0691], ["N", 0.6667, 0.8333, 0.0691], ["N", 0.5, 0.0, 0.0691], ["N", 0.6667, 0.3333, 0.0691], ["N", 0.8333, 0.6667, 0.0691], ["N", 0.8333, 0.1667, 0.0691], ["Ga", 0.0, 0.5, 0.1109], ["Ga", 0.1667, 0.8333, 0.1109], ["Ga", 0.0, 0.0, 0.1109], ["Ga", 0.1667, 0.3333, 0.1109], ["Ga", 0.3333, 0.6667, 0.1109], ["Ga", 0.3333, 0.1667, 0.1109], ["Ga", 0.5, 0.5, 0.1109], ["Ga", 0.6667, 0.8333, 0.1109], ["Ga", 0.5, 0.0, 0.1109], ["Ga", 0.6667, 0.3333, 0.1109], ["Ga", 0.8333, 0.6667, 0.1109], ["Ga", 0.8333, 0.1667, 0.1109], ["N", 0.1667, 0.6667, 0.1246], ["N", 0.3333, 1.0, 0.1246], ["N", 0.1667, 0.1667, 0.1246], ["N", 0.3333, 0.5, 0.1246], ["N", 0.5, 0.8333, 0.1246], ["N", 0.5, 0.3333, 0.1246], ["N", 0.6667, 0.6667, 0.1246], ["N", 0.8333, 1.0, 0.1246], ["N", 0.6667, 0.1667, 0.1246], ["N", 0.8333, 0.5, 0.1246], ["N", 0.0, 0.8333, 0.1246], ["N", 1.0, 0.3333, 0.1246], ["Ga", 0.1667, 0.6667, 0.1664], ["Ga", 0.3333, 1.0, 0.1664], ["Ga", 0.1667, 0.1667, 0.1664], ["Ga", 0.3333, 0.5, 0.1664], ["Ga", 0.5, 0.8333, 0.1664], ["Ga", 0.5, 0.3333, 0.1664], ["Ga", 0.6667, 0.6667, 0.1664], ["Ga", 0.8333, 1.0, 0.1664], ["Ga", 0.6667, 0.1667, 0.1664], ["Ga", 0.8333, 0.5, 0.1664], ["Ga", 0.0, 0.8333, 0.1664], ["Ga", 1.0, 0.3333, 0.1664], ["N", 0.0, 0.5, 0.1801], ["N", 0.1667, 0.8333, 0.1801], ["N", 0.0, 0.0, 0.1801], ["N", 0.1667, 0.3333, 0.1801], ["N", 0.3333, 0.6667, 0.1801], ["N", 0.3333, 0.1667, 0.1801], ["N", 0.5, 0.5, 0.1801], ["N", 0.6667, 0.8333, 0.1801], ["N", 0.5, 0.0, 0.1801], ["N", 0.6667, 0.3333, 0.1801], ["N", 0.8333, 0.6667, 0.1801], ["N", 0.8333, 0.1667, 0.1801], ["Ga", 0.0, 0.5, 0.2219], ["Ga", 0.1667, 0.8333, 0.2219], ["Ga", 0.0, 0.0, 0.2219], ["Ga", 0.1667, 0.3333, 0.2219], ["Ga", 0.3333, 0.6667, 0.2219], ["Ga", 0.3333, 0.1667, 0.2219], ["Ga", 0.5, 0.5, 0.2219], ["Ga", 0.6667, 0.8333, 0.2219], ["Ga", 0.5, 0.0, 0.2219], ["Ga", 0.6667, 0.3333, 0.2219], ["Ga", 0.8333, 0.6667, 0.2219], ["Ga", 0.8333, 0.1667, 0.2219], ["N", 0.1667, 0.6667, 0.2355], ["N", 0.3333, 1.0, 0.2355], ["N", 0.1667, 0.1667, 0.2355], ["N", 0.3333, 0.5, 0.2355], ["N", 0.5, 0.8333, 0.2355], ["N", 0.5, 0.3333, 0.2355], ["N", 0.6667, 0.6667, 0.2355], ["N", 0.8333, 1.0, 0.2355], ["N", 0.6667, 0.1667, 0.2355], ["N", 0.8333, 0.5, 0.2355], ["N", 0.0, 0.8333, 0.2355], ["N", 1.0, 0.3333, 0.2355], ["H", 0.3333, 1.0, 0.2573], ["H", 0.1667, 0.1667, 0.2573], ["H", 0.3333, 0.5, 0.2573], ["H", 0.5, 0.8333, 0.2573], ["H", 0.6667, 0.6667, 0.2573], ["H", 0.6667, 0.1667, 0.2573], ["H", 0.8333, 0.5, 0.2573], ["H", 0.0, 0.8333, 0.2573], ["H", 1.0, 0.3333, 0.2573], ["Si", 0.3424, 0.0856, 0.8911], ["O", 0.1233, 0.4526, 0.8126], ["O", 0.5965, 0.4999, 0.7575], ["O", 0.8534, 0.9685, 0.6858], ["Sc", 0.3193, 0.2046, 0.704], ["O", 0.1386, 0.5141, 0.7597], ["Sc", 0.037, 0.8461, 0.6605], ["O", 0.733, 0.6002, 0.8041], ["N", 0.8226, 0.8557, 0.9133], ["O", 0.6526, 0.8591, 0.9622], ["Sc", 0.5296, 0.4298, 0.798], ["Si", 0.0008, 0.0576, 0.7027], ["Si", 0.8439, 0.508, 0.6494], ["O", 0.8759, 0.6647, 0.6373], ["Si", 0.0345, 0.8573, 0.8031], ["O", 0.9348, 0.4788, 0.9605], ["N", 0.498, 0.5401, 0.6414], ["O", 0.8052, 0.6336, 0.9622], ["Si", 0.6421, 0.5613, 0.8609], ["Sc", 0.6907, 0.211, 0.7846], ["O", 0.346, 0.432, 0.793], ["O", 0.3379, 0.8032, 0.9045], ["N", 0.7961, 0.4731, 0.6831], ["N", 0.6025, 0.12, 0.7421], ["N", 0.0883, 0.7797, 0.958], ["O", 0.4778, 0.0027, 0.9611], ["Si", 0.0683, 0.4317, 0.8474], ["O", 0.8082, 0.1142, 0.8012], ["Sc", 0.0264, 0.8923, 0.9277], ["N", 0.8872, 0.8718, 0.8008], ["Sc", 0.3499, 0.3937, 0.8818], ["O", 0.6029, 0.9598, 0.9046], ["Sc", 0.6958, 0.3109, 0.7145], ["N", 0.3202, 0.3617, 0.733], ["N", 0.8889, 0.316, 0.8475], ["Sc", 0.219, 0.7196, 0.7727], ["O", 0.3371, 0.5573, 0.6803], ["O", 0.9622, 0.9632, 0.6375], ["O", 0.4655, 0.1369, 0.915], ["O", 0.9147, 0.6322, 0.915], ["N", 0.7147, 0.7282, 0.8503], ["Sc", 0.713, 0.8728, 0.8776], ["O", 0.8263, 0.3316, 0.913], ["O", 0.4906, 0.0457, 0.6365], ["N", 0.2198, 0.44, 0.8598], ["O", 0.3826, 0.7352, 0.7472], ["O", 0.7985, 0.1838, 0.7041], ["Sc", 0.2579, 0.5166, 0.7231], ["N", 0.8457, 0.1893, 0.9593], ["Sc", 0.4881, 0.187, 0.8339], ["Sc", 0.2395, 0.2592, 0.7713], ["Sc", 0.9696, 0.2922, 0.6756], ["N", 0.8686, 0.1521, 0.6415], ["O", 0.1864, 0.9976, 0.9023], ["Sc", 0.5729, 0.7602, 0.749], ["O", 0.3711, 0.9413, 0.7803], ["N", 0.0842, 0.4842, 0.6983], ["Si", 0.0357, 0.3916, 0.7822], ["N", 0.6074, 0.0953, 0.8274], ["Sc", 0.8579, 0.4874, 0.8212], ["O", 0.6891, 0.3968, 0.6341], ["Sc", 0.4668, 0.8317, 0.9381], ["Sc", 0.5783, 0.4337, 0.6673], ["Sc", 0.5112, 0.882, 0.814], ["Sc", 0.8804, 0.4773, 0.8847], ["Si", 0.4907, 0.1544, 0.9492], ["O", 0.3663, 0.0078, 0.6871], ["N", 0.6511, 0.2904, 0.959], ["Sc", 0.8183, 0.5988, 0.7626], ["O", 0.0005, 0.0396, 0.7369], ["Si", 0.3638, 0.9381, 0.6565], ["O", 0.5037, 0.5245, 0.9609], ["Sc", 0.8215, 0.003, 0.9418], ["Si", 0.7277, 0.7474, 0.8137], ["Si", 0.8317, 0.9891, 0.6508], ["Si", 0.4652, 0.9032, 0.8837], ["Sc", 0.5335, 0.7462, 0.6759], ["O", 0.6484, 0.3414, 0.8117], ["N", 0.5879, 0.7541, 0.7981], ["O", 0.3737, 0.2161, 0.8705], ["O", 0.1126, 0.8663, 0.8334], ["Si", 0.3326, 0.4452, 0.6554], ["O", 0.2967, 0.4146, 0.9223], ["O", 0.5657, 0.9113, 0.7063], ["O", 0.7436, 0.4923, 0.859], ["N", 0.6734, 0.8532, 0.6427], ["Si", 0.7827, 0.1464, 0.8354], ["O", 0.8259, 0.4567, 0.7394], ["Sc", 0.9786, 0.5901, 0.7106], ["O", 0.362, 0.7889, 0.6594], ["O", 0.3317, 0.6325, 0.9603], ["Si", 0.9459, 0.6302, 0.9489], ["N", 0.5456, 0.6289, 0.7149], ["O", 0.4926, 0.4717, 0.8423], ["O", 0.8033, 0.0389, 0.8553], ["O", 0.0083, 0.7008, 0.7899], ["O", 0.3618, 0.165, 0.9625], ["O", 0.9876, 0.9986, 0.9597], ["O", 0.4964, 0.8279, 0.8573], ["O", 0.0833, 0.2168, 0.693], ["Si", 0.3167, 0.0545, 0.7759], ["Si", 0.688, 0.0516, 0.7237], ["Sc", 0.8994, 0.0362, 0.7758], ["O", 0.506, 0.6803, 0.921], ["Sc", 0.4009, 0.9405, 0.727], ["N", 0.1838, 0.416, 0.639], ["O", 0.3921, 0.9943, 0.8689], ["O", 0.1022, 0.9903, 0.6943], ["O", 0.2158, 0.9048, 0.6375], ["N", 0.8828, 0.3839, 0.7876], ["Sc", 0.0872, 0.9032, 0.7371], ["Sc", 0.1731, 0.5936, 0.6628], ["Sc", 0.3424, 0.5494, 0.8239], ["O", 0.3162, 0.0781, 0.74], ["O", 0.3026, 0.7278, 0.8159], ["O", 0.5821, 0.529, 0.8937], ["N", 0.1404, 0.9858, 0.7799], ["O", 0.1846, 0.7894, 0.7353], ["N", 0.0469, 0.5749, 0.8555], ["N", 0.5292, 0.3495, 0.7077], ["Sc", 0.6843, 0.6596, 0.9283], ["O", 0.0513, 0.2529, 0.7749], ["O", 0.9118, 0.7275, 0.7313], ["Si", 0.807, 0.3077, 0.9465], ["O", 0.9705, 0.4831, 0.6376], ["Sc", 0.201, 0.7684, 0.8495], ["N", 0.3933, 0.2048, 0.7944], ["Si", 0.3949, 0.5484, 0.9408], ["Si", 0.5022, 0.4665, 0.7277], ["O", 0.345, 0.3082, 0.6663], ["O", 0.0772, 0.7099, 0.6763], ["O", 0.7385, 0.9702, 0.7467]]}, "structure_after_r2scan": {"lattice_angstrom": [[9.567, 5.524, 0.0], [-9.567, 5.524, 0.0], [0.0, 0.0, 46.825]], "sites_fractional": [["Ga", 0.9996, 0.4978, 0.5967], ["Ga", 0.1746, 0.8419, 0.5968], ["Ga", 0.0002, 0.0007, 0.5982], ["Ga", 0.1689, 0.3463, 0.6029], ["Ga", 0.3405, 0.6787, 0.6004], ["Ga", 0.3362, 0.171, 0.5926], ["Ga", 0.5056, 0.5137, 0.6028], ["Ga", 0.671, 0.8356, 0.6022], ["Ga", 0.5115, 0.01, 0.5981], ["Ga", 0.6699, 0.3394, 0.5973], ["Ga", 0.839, 0.6699, 0.5986], ["Ga", 0.844, 0.1664, 0.6033], ["N", 0.1693, 0.6705, 0.5862], ["N", 0.3407, 0.0069, 0.5835], ["N", 0.1685, 0.1736, 0.5873], ["N", 0.3383, 0.5103, 0.5863], ["N", 0.5065, 0.8397, 0.5859], ["N", 0.5013, 0.341, 0.586], ["N", 0.673, 0.6704, 0.5862], ["N", 0.835, 0.0, 0.5849], ["N", 0.6784, 0.1753, 0.5864], ["N", 0.8376, 0.5047, 0.5837], ["N", 0.0062, 0.8368, 0.5849], ["N", 0.0026, 0.3335, 0.5854], ["Ga", 0.1676, 0.6665, 0.5439], ["Ga", 0.3347, 0.0, 0.5423], ["Ga", 0.1648, 0.1682, 0.544], ["Ga", 0.334, 0.5014, 0.545], ["Ga", 0.5014, 0.8334, 0.5444], ["Ga", 0.5017, 0.3368, 0.5435], ["Ga", 0.6671, 0.6676, 0.5447], ["Ga", 0.832, 0.9997, 0.5442], ["Ga", 0.6699, 0.1679, 0.5445], ["Ga", 0.8343, 0.5013, 0.5429], ["Ga", 0.9999, 0.8334, 0.5435], ["Ga", 0.9997, 0.3317, 0.5443], ["N", 0.0, 0.5, 0.5301], ["N", 0.1667, 0.8333, 0.5301], ["N", 0.0, 0.0, 0.5301], ["N", 0.1667, 0.3333, 0.5301], ["N", 0.3333, 0.6667, 0.5301], ["N", 0.3333, 0.1667, 0.5301], ["N", 0.5, 0.5, 0.5301], ["N", 0.6667, 0.8333, 0.5301], ["N", 0.5, 0.0, 0.5301], ["N", 0.6667, 0.3333, 0.5301], ["N", 0.8333, 0.6667, 0.5301], ["N", 0.8333, 0.1667, 0.5301], ["Ga", 0.0, 0.5, 0.4883], ["Ga", 0.1667, 0.8333, 0.4883], ["Ga", 0.0, 0.0, 0.4883], ["Ga", 0.1667, 0.3333, 0.4883], ["Ga", 0.3333, 0.6667, 0.4883], ["Ga", 0.3333, 0.1667, 0.4883], ["Ga", 0.5, 0.5, 0.4883], ["Ga", 0.6667, 0.8333, 0.4883], ["Ga", 0.5, 0.0, 0.4883], ["Ga", 0.6667, 0.3333, 0.4883], ["Ga", 0.8333, 0.6667, 0.4883], ["Ga", 0.8333, 0.1667, 0.4883], ["N", 0.1667, 0.6667, 0.4746], ["N", 0.3333, 1.0, 0.4746], ["N", 0.1667, 0.1667, 0.4746], ["N", 0.3333, 0.5, 0.4746], ["N", 0.5, 0.8333, 0.4746], ["N", 0.5, 0.3333, 0.4746], ["N", 0.6667, 0.6667, 0.4746], ["N", 0.8333, 1.0, 0.4746], ["N", 0.6667, 0.1667, 0.4746], ["N", 0.8333, 0.5, 0.4746], ["N", 0.0, 0.8333, 0.4746], ["N", 1.0, 0.3333, 0.4746], ["Ga", 0.1667, 0.6667, 0.4328], ["Ga", 0.3333, 1.0, 0.4328], ["Ga", 0.1667, 0.1667, 0.4328], ["Ga", 0.3333, 0.5, 0.4328], ["Ga", 0.5, 0.8333, 0.4328], ["Ga", 0.5, 0.3333, 0.4328], ["Ga", 0.6667, 0.6667, 0.4328], ["Ga", 0.8333, 1.0, 0.4328], ["Ga", 0.6667, 0.1667, 0.4328], ["Ga", 0.8333, 0.5, 0.4328], ["Ga", 0.0, 0.8333, 0.4328], ["Ga", 1.0, 0.3333, 0.4328], ["N", 0.0, 0.5, 0.4191], ["N", 0.1667, 0.8333, 0.4191], ["N", 0.0, 0.0, 0.4191], ["N", 0.1667, 0.3333, 0.4191], ["N", 0.3333, 0.6667, 0.4191], ["N", 0.3333, 0.1667, 0.4191], ["N", 0.5, 0.5, 0.4191], ["N", 0.6667, 0.8333, 0.4191], ["N", 0.5, 0.0, 0.4191], ["N", 0.6667, 0.3333, 0.4191], ["N", 0.8333, 0.6667, 0.4191], ["N", 0.8333, 0.1667, 0.4191], ["Ga", 0.0, 0.5, 0.3773], ["Ga", 0.1667, 0.8333, 0.3773], ["Ga", 0.0, 0.0, 0.3773], ["Ga", 0.1667, 0.3333, 0.3773], ["Ga", 0.3333, 0.6667, 0.3773], ["Ga", 0.3333, 0.1667, 0.3773], ["Ga", 0.5, 0.5, 0.3773], ["Ga", 0.6667, 0.8333, 0.3773], ["Ga", 0.5, 0.0, 0.3773], ["Ga", 0.6667, 0.3333, 0.3773], ["Ga", 0.8333, 0.6667, 0.3773], ["Ga", 0.8333, 0.1667, 0.3773], ["N", 0.1667, 0.6667, 0.3637], ["N", 0.3333, 1.0, 0.3637], ["N", 0.1667, 0.1667, 0.3637], ["N", 0.3333, 0.5, 0.3637], ["N", 0.5, 0.8333, 0.3637], ["N", 0.5, 0.3333, 0.3637], ["N", 0.6667, 0.6667, 0.3637], ["N", 0.8333, 1.0, 0.3637], ["N", 0.6667, 0.1667, 0.3637], ["N", 0.8333, 0.5, 0.3637], ["N", 0.0, 0.8333, 0.3637], ["N", 1.0, 0.3333, 0.3637], ["H", 0.3333, 1.0, 0.3419], ["H", 0.1667, 0.1667, 0.3419], ["H", 0.3333, 0.5, 0.3419], ["H", 0.5, 0.8333, 0.3419], ["H", 0.6667, 0.6667, 0.3419], ["H", 0.6667, 0.1667, 0.3419], ["H", 0.8333, 0.5, 0.3419], ["H", 0.0, 0.8333, 0.3419], ["H", 1.0, 0.3333, 0.3419], ["Ga", 0.9924, 0.4948, 0.0011], ["Ga", 0.1546, 0.8246, 0.9961], ["Ga", 0.9951, 0.9943, 0.9985], ["Ga", 0.1611, 0.3274, 0.0065], ["Ga", 0.3272, 0.6571, 0.9996], ["Ga", 0.3335, 0.1623, 0.0002], ["Ga", 0.5006, 0.4972, 0.0], ["Ga", 0.6627, 0.8332, 0.0001], ["Ga", 0.4937, 0.9955, 0.0012], ["Ga", 0.662, 0.3265, 0.999], ["Ga", 0.8272, 0.663, 0.0014], ["Ga", 0.8273, 0.1617, 0.9986], ["N", 0.1626, 0.6605, 0.0124], ["N", 0.3225, 0.9895, 0.0134], ["N", 0.1645, 0.1616, 0.0128], ["N", 0.3309, 0.4938, 0.0138], ["N", 0.4917, 0.8263, 0.0132], ["N", 0.499, 0.3319, 0.0138], ["N", 0.6625, 0.6662, 0.0139], ["N", 0.8318, 0.9985, 0.0136], ["N", 0.6616, 0.1601, 0.0147], ["N", 0.8269, 0.4946, 0.0144], ["N", 0.9942, 0.8303, 0.0139], ["N", 0.9965, 0.3313, 0.0142], ["Ga", 0.1664, 0.6671, 0.0546], ["Ga", 0.3312, 0.9975, 0.0549], ["Ga", 0.1664, 0.1639, 0.0557], ["Ga", 0.3347, 0.5009, 0.0561], ["Ga", 0.4993, 0.8331, 0.0552], ["Ga", 0.5008, 0.3334, 0.0552], ["Ga", 0.6668, 0.6674, 0.0554], ["Ga", 0.8335, 0.0001, 0.0549], ["Ga", 0.6662, 0.166, 0.0555], ["Ga", 0.8316, 0.499, 0.0556], ["Ga", 0.9999, 0.8333, 0.055], ["Ga", 0.9977, 0.3331, 0.0562], ["N", 0.0, 0.5, 0.0691], ["N", 0.1667, 0.8333, 0.0691], ["N", 0.0, 0.0, 0.0691], ["N", 0.1667, 0.3333, 0.0691], ["N", 0.3333, 0.6667, 0.0691], ["N", 0.3333, 0.1667, 0.0691], ["N", 0.5, 0.5, 0.0691], ["N", 0.6667, 0.8333, 0.0691], ["N", 0.5, 0.0, 0.0691], ["N", 0.6667, 0.3333, 0.0691], ["N", 0.8333, 0.6667, 0.0691], ["N", 0.8333, 0.1667, 0.0691], ["Ga", 0.0, 0.5, 0.1109], ["Ga", 0.1667, 0.8333, 0.1109], ["Ga", 0.0, 0.0, 0.1109], ["Ga", 0.1667, 0.3333, 0.1109], ["Ga", 0.3333, 0.6667, 0.1109], ["Ga", 0.3333, 0.1667, 0.1109], ["Ga", 0.5, 0.5, 0.1109], ["Ga", 0.6667, 0.8333, 0.1109], ["Ga", 0.5, 0.0, 0.1109], ["Ga", 0.6667, 0.3333, 0.1109], ["Ga", 0.8333, 0.6667, 0.1109], ["Ga", 0.8333, 0.1667, 0.1109], ["N", 0.1667, 0.6667, 0.1246], ["N", 0.3333, 1.0, 0.1246], ["N", 0.1667, 0.1667, 0.1246], ["N", 0.3333, 0.5, 0.1246], ["N", 0.5, 0.8333, 0.1246], ["N", 0.5, 0.3333, 0.1246], ["N", 0.6667, 0.6667, 0.1246], ["N", 0.8333, 1.0, 0.1246], ["N", 0.6667, 0.1667, 0.1246], ["N", 0.8333, 0.5, 0.1246], ["N", 0.0, 0.8333, 0.1246], ["N", 1.0, 0.3333, 0.1246], ["Ga", 0.1667, 0.6667, 0.1664], ["Ga", 0.3333, 1.0, 0.1664], ["Ga", 0.1667, 0.1667, 0.1664], ["Ga", 0.3333, 0.5, 0.1664], ["Ga", 0.5, 0.8333, 0.1664], ["Ga", 0.5, 0.3333, 0.1664], ["Ga", 0.6667, 0.6667, 0.1664], ["Ga", 0.8333, 1.0, 0.1664], ["Ga", 0.6667, 0.1667, 0.1664], ["Ga", 0.8333, 0.5, 0.1664], ["Ga", 0.0, 0.8333, 0.1664], ["Ga", 1.0, 0.3333, 0.1664], ["N", 0.0, 0.5, 0.1801], ["N", 0.1667, 0.8333, 0.1801], ["N", 0.0, 0.0, 0.1801], ["N", 0.1667, 0.3333, 0.1801], ["N", 0.3333, 0.6667, 0.1801], ["N", 0.3333, 0.1667, 0.1801], ["N", 0.5, 0.5, 0.1801], ["N", 0.6667, 0.8333, 0.1801], ["N", 0.5, 0.0, 0.1801], ["N", 0.6667, 0.3333, 0.1801], ["N", 0.8333, 0.6667, 0.1801], ["N", 0.8333, 0.1667, 0.1801], ["Ga", 0.0, 0.5, 0.2219], ["Ga", 0.1667, 0.8333, 0.2219], ["Ga", 0.0, 0.0, 0.2219], ["Ga", 0.1667, 0.3333, 0.2219], ["Ga", 0.3333, 0.6667, 0.2219], ["Ga", 0.3333, 0.1667, 0.2219], ["Ga", 0.5, 0.5, 0.2219], ["Ga", 0.6667, 0.8333, 0.2219], ["Ga", 0.5, 0.0, 0.2219], ["Ga", 0.6667, 0.3333, 0.2219], ["Ga", 0.8333, 0.6667, 0.2219], ["Ga", 0.8333, 0.1667, 0.2219], ["N", 0.1667, 0.6667, 0.2355], ["N", 0.3333, 1.0, 0.2355], ["N", 0.1667, 0.1667, 0.2355], ["N", 0.3333, 0.5, 0.2355], ["N", 0.5, 0.8333, 0.2355], ["N", 0.5, 0.3333, 0.2355], ["N", 0.6667, 0.6667, 0.2355], ["N", 0.8333, 1.0, 0.2355], ["N", 0.6667, 0.1667, 0.2355], ["N", 0.8333, 0.5, 0.2355], ["N", 0.0, 0.8333, 0.2355], ["N", 1.0, 0.3333, 0.2355], ["H", 0.3333, 1.0, 0.2573], ["H", 0.1667, 0.1667, 0.2573], ["H", 0.3333, 0.5, 0.2573], ["H", 0.5, 0.8333, 0.2573], ["H", 0.6667, 0.6667, 0.2573], ["H", 0.6667, 0.1667, 0.2573], ["H", 0.8333, 0.5, 0.2573], ["H", 0.0, 0.8333, 0.2573], ["H", 1.0, 0.3333, 0.2573], ["Si", 0.3547, 0.082, 0.8906], ["O", 0.1322, 0.4391, 0.813], ["O", 0.6098, 0.5111, 0.7575], ["O", 0.8714, 0.954, 0.6852], ["Sc", 0.3186, 0.198, 0.7052], ["O", 0.1441, 0.4935, 0.7602], ["Sc", 0.0401, 0.8303, 0.661], ["O", 0.7493, 0.5893, 0.8041], ["N", 0.8314, 0.8526, 0.913], ["O", 0.6581, 0.8545, 0.9612], ["Sc", 0.5456, 0.4217, 0.7981], ["Si", 0.0147, 0.0377, 0.7037], ["Si", 0.8432, 0.4972, 0.6494], ["O", 0.8769, 0.6566, 0.6378], ["Si", 0.0581, 0.8459, 0.8033], ["O", 0.9394, 0.4774, 0.9607], ["N", 0.4997, 0.5405, 0.6422], ["O", 0.8124, 0.6339, 0.9617], ["Si", 0.6559, 0.5558, 0.861], ["Sc", 0.6967, 0.2004, 0.783], ["O", 0.3563, 0.4104, 0.7944], ["O", 0.3519, 0.8003, 0.9013], ["N", 0.7993, 0.4594, 0.6833], ["N", 0.6121, 0.092, 0.7409], ["N", 0.096, 0.779, 0.9582], ["O", 0.4819, 0.9993, 0.9609], ["Si", 0.0794, 0.4187, 0.8479], ["O", 0.8108, 0.0954, 0.7997], ["Sc", 0.0348, 0.8917, 0.9272], ["N", 0.9104, 0.8607, 0.8011], ["Sc", 0.3634, 0.3884, 0.8821], ["O", 0.6166, 0.9591, 0.9049], ["Sc", 0.7003, 0.2825, 0.713], ["N", 0.3362, 0.3547, 0.7344], ["N", 0.9005, 0.3043, 0.8468], ["Sc", 0.2305, 0.6981, 0.7738], ["O", 0.342, 0.5585, 0.6817], ["O", 0.9765, 0.9573, 0.637], ["O", 0.4752, 0.1357, 0.9151], ["O", 0.9289, 0.6329, 0.9149], ["N", 0.7287, 0.7212, 0.8494], ["Sc", 0.7249, 0.8654, 0.8755], ["O", 0.8321, 0.3277, 0.9132], ["O", 0.4898, 0.0243, 0.6361], ["N", 0.2328, 0.4297, 0.8598], ["O", 0.3976, 0.6996, 0.7461], ["O", 0.8108, 0.1556, 0.7039], ["Sc", 0.252, 0.4939, 0.7237], ["N", 0.8502, 0.1871, 0.9596], ["Sc", 0.502, 0.1761, 0.833], ["Sc", 0.2526, 0.2407, 0.7726], ["Sc", 0.9827, 0.268, 0.6766], ["N", 0.8784, 0.1414, 0.6413], ["O", 0.1993, 0.99, 0.9019], ["Sc", 0.591, 0.7291, 0.7476], ["O", 0.3901, 0.9213, 0.7796], ["N", 0.0797, 0.4586, 0.6989], ["Si", 0.0428, 0.3717, 0.7829], ["N", 0.6189, 0.0858, 0.8262], ["Sc", 0.8716, 0.4702, 0.8218], ["O", 0.6867, 0.3937, 0.6348], ["Sc", 0.472, 0.8284, 0.9367], ["Sc", 0.5927, 0.4472, 0.673], ["Sc", 0.5299, 0.8735, 0.8113], ["Sc", 0.8961, 0.4774, 0.8853], ["Si", 0.4957, 0.1517, 0.9492], ["O", 0.3586, 0.9122, 0.6847], ["N", 0.6555, 0.2883, 0.9591], ["Sc", 0.8335, 0.5797, 0.7637], ["O", 0.0145, 0.0184, 0.7378], ["Si", 0.3567, 0.8964, 0.651], ["O", 0.5079, 0.5239, 0.9611], ["Sc", 0.8248, 0.0014, 0.9401], ["Si", 0.7478, 0.7382, 0.8129], ["Si", 0.844, 0.9786, 0.6505], ["Si", 0.4859, 0.9066, 0.8822], ["Sc", 0.5561, 0.7187, 0.6748], ["O", 0.6631, 0.334, 0.8126], ["N", 0.6107, 0.7456, 0.796], ["O", 0.3827, 0.2113, 0.8701], ["O", 0.1384, 0.8553, 0.8334], ["Si", 0.3376, 0.4411, 0.6572], ["O", 0.3027, 0.4085, 0.9224], ["O", 0.58, 0.8786, 0.7063], ["O", 0.7576, 0.4874, 0.8598], ["N", 0.6875, 0.843, 0.642], ["Si", 0.7941, 0.1366, 0.8339], ["O", 0.8172, 0.4285, 0.7394], ["Sc", 0.9752, 0.5663, 0.7106], ["O", 0.339, 0.7433, 0.6398], ["O", 0.3357, 0.6309, 0.9598], ["Si", 0.9537, 0.6301, 0.9488], ["N", 0.5815, 0.5963, 0.7067], ["O", 0.5066, 0.4649, 0.8424], ["O", 0.8186, 0.0314, 0.8538], ["O", 0.0289, 0.6878, 0.7902], ["O", 0.3663, 0.1624, 0.9623], ["O", 0.9902, 0.9967, 0.9593], ["O", 0.5192, 0.8306, 0.8565], ["O", 0.102, 0.1995, 0.6955], ["Si", 0.3399, 0.0385, 0.7737], ["Si", 0.6987, 0.0232, 0.7234], ["Sc", 0.9077, 0.0167, 0.7759], ["O", 0.5079, 0.6751, 0.9204], ["Sc", 0.4104, 0.9028, 0.7257], ["N", 0.1827, 0.3978, 0.6415], ["O", 0.4157, 0.0004, 0.8686], ["O", 0.1181, 0.9737, 0.6947], ["O", 0.2127, 0.8908, 0.6363], ["N", 0.8911, 0.369, 0.7871], ["Sc", 0.1065, 0.8842, 0.7375], ["Sc", 0.1659, 0.5703, 0.6629], ["Sc", 0.3528, 0.534, 0.8239], ["O", 0.3297, 0.0506, 0.7376], ["O", 0.3223, 0.7126, 0.8164], ["O", 0.5948, 0.5293, 0.8938], ["N", 0.1652, 0.9719, 0.7797], ["O", 0.1979, 0.7629, 0.7364], ["N", 0.0611, 0.5631, 0.8562], ["N", 0.5338, 0.3203, 0.7094], ["Sc", 0.6889, 0.6599, 0.9285], ["O", 0.0614, 0.2342, 0.7759], ["O", 0.9267, 0.7081, 0.7325], ["Si", 0.8116, 0.3053, 0.9466], ["O", 0.9703, 0.4754, 0.6366], ["Sc", 0.2219, 0.7536, 0.8503], ["N", 0.4225, 0.1938, 0.7908], ["Si", 0.3983, 0.5445, 0.9405], ["Si", 0.5174, 0.4476, 0.7276], ["O", 0.3585, 0.3121, 0.6691], ["O", 0.076, 0.6888, 0.676], ["O", 0.7505, 0.9412, 0.7459]]}, "definitions": "The barrier for holes is the channel's valence edge less the insulator's, and that for electrons is the insulator's conduction edge less the channel's. By our own rule, the glass's valence edge passes over one filled level for every 20 anions, which in oxides usually puts it 0.2 to 0.7 eV under the highest, and with nitrogen can put it further. Its conduction edge passes over up to as many empty levels that are spread over fewer than ten atoms.", "run_times": ["r²SCAN and HSE06 on the channel's crystal (4 atoms): 11 s on 16 vCPUs (Intel Xeon).", "melt, quench and vibrations of the glass with PET-MAD, 6 runs (112 atoms): 1,580 to 2,376 s each on 4 vCPUs (AMD EPYC, Intel Xeon).", "r²SCAN relaxation of the glass in the DFT code, 6 runs (112 atoms): 109 to 357 s each on 16 vCPUs (AMD EPYC, Intel Xeon).", "levels of the glass in the DFT code, once with HSE06 and twice with dielectric-dependent PBE0, 6 runs (112 atoms): 243 to 431 s each on 16 vCPUs (AMD EPYC, Intel Xeon).", "melt and quench of the insulator on the channel with PET-MAD, 10 runs (300 atoms): 1,520 to 2,464 s each on 16 vCPUs (AMD EPYC).", "r²SCAN relaxation of the stack in the DFT code, 10 runs (390 atoms): 380 to 818 s each on 16 vCPUs (AMD EPYC, Intel Xeon)."]}